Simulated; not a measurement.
{"formula": "RbCaBr3", "space_group": "Pnma", "property": "orbital make-up of the electronic states", "method": {"name": "r²SCAN+rVV10, with Löwdin's projections of the states", "program": "our DFT code", "known_error": "In our tests on 61 crystals, our DFT code and VASP agreed within 0.05 eV on a centre and 1 point on a share nine times in ten, but another choice of orbitals often changes a share by 10 to 60% of itself, and typically moves a centre by 0.1 eV, or by 0.3 for an early metal's d and 0.7 for a metal's p."}, "notes": ["Our DFT code projects the states on free atoms' orbitals, made orthogonal by Löwdin's method, and our own script averages over energy, so counts and shares are approximate.", "A shell's centre is the mean energy of the middle 80% of its filled states, over all its element's atoms, and its marks are the means around their 10% and 90% points. Its count includes its share of the bonds, so a formally empty shell has one too.", "Energies are from the valence-band top, and states are counted down to −17 eV. A shell may have gaps between its marks, so its centre is a mean and needn't be a level. Weight in a distant band can pull a mark far out, and the centre too.", "The shares of the highest filled and the lowest empty state are means over any states that are degenerate with them. Those within 0.3 eV can differ, since a flatter band nearby can outweigh that state.", "The empty d shell of Ca is projected on for the shares, and not for the counts.", "The d shell of Ca is wide enough to take in part of the neighbours' states, so its weight in the filled states can be too high.", "These states are calculated without spin–orbit coupling, which would split Br 4p and Rb 4p.", "The remaining notes are on the crystal's structure and ground state.", "The gap of a halide in r²SCAN+rVV10 is typically 25 to 35% too narrow, by our tests."], "caution": "Some of these results are doubtful; see the notes after them.", "values": {"filled_shells": {"Rb 4p": {"electrons_per_atom": 6.0, "centre_eV": -8.73, "lower_mark_eV": -8.8, "upper_mark_eV": -8.7}, "Br 4p": {"electrons_per_atom": 5.8, "centre_eV": -0.84, "lower_mark_eV": -1.7, "upper_mark_eV": -0.1}}, "shares_within_0.3_eV_of_the_valence_band_top_percent": {"Br 4p": 98, "Ca 3d": 1, "the rest": 1}, "shares_within_0.3_eV_of_the_conduction_band_bottom_percent": {"Ca 3d": 15, "Br 4p": 2, "the rest": 83}, "shares_of_the_highest_filled_state_percent": {"Br 4p": 98, "Ca 3d": 1, "the rest": 1}, "shares_of_the_lowest_empty_state_percent": {"Ca 3d": 1, "the rest": 99}}, "structure": {"cell": {"a": 8.028, "b": 11.119, "c": 7.648}, "sites": [["Rb", "4c", 0.0708, 0.25, 0.477], ["Ca", "4a", 0, 0, 0], ["Br", "4c", 0.4865, 0.25, 0.5843], ["Br", "8d", 0.1984, 0.5424, 0.6938]], "relaxed_in": "r²SCAN+rVV10", "starting_structure": "a calculated one from the Materials Cloud three-dimensional crystals database, as copied in the data set Massive Atomic Diversity"}, "ground_state": {"method": "r²SCAN+rVV10", "program": "our DFT code", "energy_above_hull_meV_per_atom": 6, "magnetic_order": "none"}, "notes_on_the_results": {"notes": ["The highest energy at which Rb 4p holds most of the states is −8.68 eV, and the next band begins 6.15 eV above that.", "The rest of the states lies in shells that aren't named, such as most elements' outer s, or in no orbital, as between the atoms. At the conduction-band bottom it is so large that the named shells are a poor description. Most metals' empty p shells aren't projected on, so their neighbours' counts and shares take in part of that weight.", "The remaining notes are on the crystal's structure and ground state.", "The crystal lies 6 meV per atom above another structure of this formula, one built by analogy with a form of KCaBr₃, in space group Cmcm."]}, "run_times": {"this_property": ["Our DFT code, r²SCAN+rVV10 single point with density of states, 2 runs (20 atoms, 36 k-points, 280-point k-mesh for the density of states): 41 to 51 s each on 16 vCPUs (AMD EPYC).", "Of these, the runs added for the analysis of the shells (methods run: r²SCAN+rVV10) used 14 vCPU-minutes.", "Of these, the runs added for the analysis of the band edges (methods run: r²SCAN+rVV10) used 11 vCPU-minutes.", "A calculation may also rest on runs that weren't added for it."]}}